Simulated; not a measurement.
{"formula": "CaYbAsBr", "space_group": "R3m", "property": "electric field gradients and quadrupole couplings", "method": {"name": "r²SCAN+rVV10", "program": "dft", "known_error": "In our tests on 74 crystals, 83 quadrupole couplings of various elements lay typically 10% from the measured ones, and within 25% four times in five, though small ones can be far off."}, "notes": ["The gradients are for atoms at rest. Vzz is the tensor's principal value of largest size. A coupling is the size of eQVzz/h, for the isotope's tabulated quadrupole moment Q (Stone, IAEA, INDC(NDS)-0833, 2021).", "Spin–orbit coupling is left out, which can move the gradients at and beside Yb. In our tests it moved some heavy elements' by next to nothing, and Bi's in Bi₂Se₃ by over half.", "The remaining notes are on the crystal's structure and ground state.", "r²SCAN binds trivalent Yb too weakly, by about 0.6 eV for each Yb atom beyond its usual error, and divalent YbCl₂ by 0.4, in our tests against measurement."], "caution": "Some of these results are doubtful; see the notes after them.", "structure": {"cell": {"a": 4.239, "c": 20.674}, "sites": [["Ca", "3a", 0, 0, 0], ["Yb", "3a", 0, 0, 0.4764], ["As", "3a", 0, 0, 0.7396], ["Br", "3a", 0, 0, 0.237]], "relaxed_in": "r²SCAN+rVV10", "starting_structure": "a calculated one from the Open Quantum Materials Database"}, "values": {"sites": {"Ca": {"Vzz_1e21_V_per_m2": 1.53, "asymmetry": 0.0, "isotope": "43Ca", "quadrupole_coupling_size_MHz": 1.51, "highest_NQR_line_MHz": 0.323}, "Yb": {"Vzz_1e21_V_per_m2": null}, "As": {"Vzz_1e21_V_per_m2": 3.83, "asymmetry": 0.0, "isotope": "75As", "quadrupole_coupling_size_MHz": 28.8, "highest_NQR_line_MHz": 14.4}, "Br": {"Vzz_1e21_V_per_m2": -3.54, "asymmetry": 0.0, "Vzz_axis": "along c", "isotope": "79Br", "quadrupole_coupling_size_MHz": 26.4, "highest_NQR_line_MHz": 13.2}}}, "ground_state": {"method": "r²SCAN+rVV10", "program": "dft", "energy_above_hull_meV_per_atom": 29, "magnetic_order": "none"}, "notes_on_the_results": {"notes": ["In 10²¹ V/m², Vzz comes out as +9.85 (asymmetry 0.00) at Yb. That isn't given as a value, since the f shell may be partly filled, and this calculation can't be relied on for which of its orbitals are filled.", "By Löwdin's projections, Br's p orbital along the axis of Vzz holds 1.79 electrons, and the two across it 1.79 each on average. These counts move charge from anions to cations, so they compare only between sites with like neighbours, and to about 0.03 electron. In our tests an imbalance of under 0.2 electron followed the gradient poorly.", "At Ca and As, a coarser mesh of k-points may change the gradient by up to a quarter, or by 0.04 × 10²¹ V/m² where it is small.", "The remaining notes are on the crystal's structure and ground state.", "r²SCAN puts ytterbium's filled 4f states too high, which often closes a gap. In that functional the crystal's electrons nearly fill whole bands, so the real one may well be a semiconductor.", "Spin–orbit coupling takes the ground state's density of states at the Fermi level from 0.37 to 0.64 per eV per atom. So large a change may come from a sharp peak, and is then unreliable."]}, "run_times": {"this_property": ["r²SCAN+rVV10 single point with electric field gradients, 2 runs (4 atoms): 16 s (4,000 k-points) and 32 s (10,584 k-points) on 16 vCPUs (AMD EPYC).", "r²SCAN+rVV10 single point (4 atoms, 2,048 k-points): 79 s on 4 vCPUs (Intel Xeon).", "Together these used 18 vCPU-minutes."]}}